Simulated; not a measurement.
{"formula": "Cu6CoGeS8", "space_group": "F-43m", "property": "plasma frequency and Fermi velocity", "method": {"name": "r²SCAN", "program": "The DFT code and BoltzTraP2 26.3.1", "known_error": "In our tests on 28 metals, its plasma frequencies missed the measured ones by 13% in the median and were mostly too high, most of all in the magnets Fe and FeSn, at 1.7 and 2.6 times the measured."}, "notes": ["BoltzTraP2 interpolated the bands from 580 irreducible k-points. The sums over the Fermi surface are at 300 K, without spin–orbit coupling. The plasma frequency is Drude's, unscreened. All electrons are taken to have one mean free path λ, which isn't calculated. Correlations that make electrons heavier are left out.", "These are the figures of the magnetic order that is given, and can change much with that order.", "The remaining notes are on the crystal's structure and ground state.", "Without a U, r²SCAN can turn an insulating sulfide or selenide with moments into a metal, as r²SCAN did GaV₄S₈ in our tests, though most such metals had no gap in HSE06 either.", "r²SCAN can give a metal moments that are too large, or that the real one lacks, and can choose the wrong order."], "structure": {"cell": {"a": 10.399}, "sites": [["Cu", "24f", 0.244, 0, 0], ["Co", "4c", 0.25, 0.25, 0.25], ["Ge", "4d", 0.75, 0.75, 0.75], ["S", "16e", 0.1286, 0.1286, 0.1286], ["S", "16e", 0.6251, 0.6251, 0.6251]], "relaxed_in": "r²SCAN", "starting_structure": "a calculated one, made by putting other elements into a structure from the Materials Project or the Crystallography Open Database and relaxing it with the learned potential PET-OMat"}, "values": {"plasma_frequency_eV": 2.49, "rms_fermi_velocity_1e5_m_per_s": 2.77, "resistivity_times_mean_free_path_1e-16_ohm_m2": 24.1, "spin_polarisation_of_current_percent": 48}, "ground_state": {"method": "r²SCAN", "program": "dft", "energy_above_hull_meV_per_atom": 22, "magnetic_order": "ferromagnetic"}, "notes_on_the_results": {"notes": ["The mean plasma frequency is 2.14 eV for the majority spin and 1.28 eV for the minority spin, which add in squares. In these sums the two spins have 0.31 and 0.23 states per eV and atom, with root-mean-square velocities of 3.13 and 2.18 × 10⁵ m/s. With one relaxation time, the current's spin polarisation is 48%, in favour of the majority spin."]}, "run_times": {"this_property": ["r²SCAN single point with band energies, 8 runs (16 atoms, 9×9×9 k-mesh, spin-polarised): from 53 s (bands at 40 k-points) to 2.1 min (bands at 320 k-points) on 16 vCPUs (AMD EPYC), summing to 13 min.", "BoltzTraP2, band interpolation and Boltzmann transport, 4 runs (16 atoms, 16 bands): from 7 s (40 irreducible k-points) to 10 s (580 irreducible k-points) on 4 vCPUs (AMD EPYC), summing to 31 s.", "Together these used 3.5 vCPU-hours."]}}